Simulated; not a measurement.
{"formula": "La8Pt5Au", "space_group": "I-4", "property": "orbital make-up of the electronic states", "method": {"name": "r²SCAN, with Löwdin's projections of the states", "program": "our DFT code", "known_error": "In our tests on 61 crystals, our DFT code and VASP agreed within 0.05 eV on a centre and 1 point on a share nine times in ten, but another choice of orbitals often changes a share by 10 to 60% of itself, and typically moves a centre by 0.1 eV, or by 0.3 for an early metal's d and 0.7 for a metal's p."}, "notes": ["Our DFT code projects the states on free atoms' orbitals, made orthogonal by Löwdin's method, and our own script averages over energy, so counts and shares are approximate.", "A shell's centre is the mean energy of the middle 80% of its filled states, over all its element's atoms, and its marks are the means around their 10% and 90% points. Its count includes its share of the bonds, so a formally empty shell has one too.", "Energies are from the Fermi level, and states are counted down to −12 eV, or −17 for La 5d. A shell may have gaps between its marks, so its centre is a mean and needn't be a level. Weight in a distant band can pull a mark far out, and the centre too.", "Densities of states are of both spins, and are converged to about 5%, except beside narrow peaks and in dips. Those at the Fermi level are averaged over about 0.1 eV, so beside a steep edge they take in its tail.", "The rest of the states lies in shells that aren't named, such as most elements' outer s, or in no orbital, as between the atoms. Most metals' empty p shells aren't projected on, so their neighbours' counts and shares take in part of that weight.", "The d shell of La is wide enough to take in part of the neighbours' states, so its weight in the filled states and at the Fermi level can be too high.", "The f shell of La is empty in the free atom, so its count is mixed in from other states, and its weight in the filled states and at the Fermi level depends much on the projection.", "These states are calculated without spin–orbit coupling, which would split Au 5d and Pt 5d."], "values": {"filled_shells": {"La 5d": {"electrons_per_atom": 2.1, "centre_eV": -2.43, "lower_mark_eV": -4.5, "upper_mark_eV": -0.2}, "La 4f": {"electrons_per_atom": 0.2, "centre_eV": -2.36, "lower_mark_eV": -4.2, "upper_mark_eV": -0.1}, "Pt 5d": {"electrons_per_atom": 8.9, "centre_eV": -3.64, "lower_mark_eV": -4.2, "upper_mark_eV": -3.2}, "Au 5d": {"electrons_per_atom": 9.5, "centre_eV": -5.24, "lower_mark_eV": -5.4, "upper_mark_eV": -4.8}}, "states_at_the_fermi_level_per_eV_per_atom": 1.0, "mean_states_per_eV_per_atom_in_ranges_from_the_fermi_level": {"−1.5 to 0 eV": 0.61, "−0.3 to 0 eV": 0.96, "0 to 0.3 eV": 1.15, "0 to 1.5 eV": 1.2}, "shares_at_the_fermi_level_percent": {"La 5d": 69, "La 4f": 9, "Pt 5d": 5, "the rest": 16}, "states_at_the_fermi_level_per_eV_per_atom_of_its_element": {"La 5d": 1.21, "La 4f": 0.16, "Pt 5d": 0.14, "Au 5d": 0.066}}, "structure": {"cell": {"a": 9.242, "c": 9.091}, "sites": [["La", "8g", 0.0586, 0.1825, 0.3204], ["La", "8g", 0.0592, 0.3025, 0.9302], ["Pt", "2a", 0, 0, 0], ["Pt", "8g", 0.13, 0.2517, 0.623], ["Au", "2c", 0, 0.5, 0.25]], "relaxed_in": "r²SCAN", "starting_structure": "a calculated one from the Alexandria database"}, "ground_state": {"method": "r²SCAN", "program": "our DFT code", "energy_above_hull_meV_per_atom": 20, "magnetic_order": "none"}, "notes_on_the_results": {"notes": ["Within 1.5 eV of the Fermi level the density of states, per eV and atom and averaged over about 0.1 eV, is highest (1.69) at the upper end of that range. Within 1.5 eV of the Fermi level it is lowest (0.19) at −0.50 eV."]}, "run_times": {"this_property": ["Our DFT code, r²SCAN single point with density of states (14 atoms, 6×6×6 k-mesh, 10×10×10 k-mesh for the density of states): 1.7 min on 16 vCPUs (AMD EPYC)."]}}